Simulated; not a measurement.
{"formula": "SrMnAsF", "space_group": "P4/nmm", "property": "magnetic ground state among collinear orders", "method": {"name": "r²SCAN", "program": "dft", "known_error": "On insulators without a U in our tests, it told rightly whether a magnet has a net moment or is an antiferromagnet in 124 of 135, missed measured ordered moments by 0.4 μB on average, and gave an order to 9 of 22 that really have none. Its competing phases and elements may have used one too. Put on one zero, their energies agreed within 0.13 meV per atom in nine of ten, but about one magnetic run in fifty ended in another state."}, "notes": ["The moments are spins alone, and a site's is that within a sphere whose radius is about 0.4 of its atom's shortest bond."], "caution": "Some of these results are doubtful; see the notes after them.", "values": {"magnetic_order": "antiferromagnetic", "kind_of_order_is_decided_in_this_method": true, "net_moment_μB_per_formula_unit": 0.0, "site_moments_μB": {"Mn": [3.93, -3.93]}, "list_of_orders": [{"order": "spins opposed in all of the Mn–Mn pairs at 2.96 Å, none at 4.19 Å and all at 9.13 Å", "energy_meV_per_magnetic_atom": -452}, {"order": "the ground state's order (spins opposed in all of the Mn–Mn pairs at 2.96 Å, none at 4.19 Å and none at 9.13 Å)", "energy_meV_per_magnetic_atom": -452}, {"order": "spins opposed in half of the Mn–Mn pairs at 2.96 Å, all at 4.19 Å and all at 9.13 Å", "energy_meV_per_magnetic_atom": -348}, {"order": "spins opposed in half of the Mn–Mn pairs at 2.96 Å, all at 4.19 Å and none at 9.13 Å", "energy_meV_per_magnetic_atom": -348}, {"order": "parallel spins", "energy_meV_per_magnetic_atom": 0}]}, "structure": {"origin_choice": 2, "cell": {"a": 4.129, "c": 9.104}, "sites": [["Sr", "2c", 0.25, 0.25, 0.3485], ["Mn", "2a", 0.75, 0.25, 0], ["As", "2c", 0.25, 0.25, 0.835], ["F", "2b", 0.75, 0.25, 0.5]], "relaxed_in": "r²SCAN", "starting_structure": "a calculated one from the Open Quantum Materials Database"}, "ground_state": {"method": "r²SCAN", "program": "dft", "energy_above_hull_meV_per_atom": 0}, "notes_on_the_results": {"notes": ["By their coarse meshes of k-points, the list's energies can be several meV off.", "Spins are opposed in all of the Mn–Mn pairs at 2.92 Å and in none at 4.13 Å. The spins form alternating (100) layers, 2.1 Å apart.", "This is the lowest state found from nine collinear starts. The list's distances and energies, per Mn, are from rougher runs with fewer k-points, on the structure relaxed from parallel spins. With the two compared states relaxed and with the full k-points, this state lies 479 meV per Mn below parallel spins. The list leaves out further states, from −289 up. In the list, the state at 0 is a metal.", "Without a U, the gap in r²SCAN of a compound with moments on an open d shell can be several times too narrow."]}}